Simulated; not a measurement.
{"material": "amorphous Ge₃₇Sb₂₉Se₂₆S₈", "family": "selector and phase-change alloys", "design": {"base": "Ge", "second": "S", "second_percent": 8, "third": "Sb", "third_percent": 29, "fourth": "Se", "fourth_percent": 26}, "nominal_atomic_percent": {"Ge": 37.0, "S": 8.0, "Sb": 29.0, "Se": 26.0}, "method": "One cell of this glass, which learned potentials quenched from the melt and DFT then relaxed. One cell's values scatter about the glass's. The melts were cooled under a load, which was chosen to bring six trial glasses near their measured densities. So fast a quench leaves more disorder than a real glass has, and the composition may really crystallise or unmix. VASP then calculated the cells in r²SCAN+rVV10 at one k-point, without spin. A cell counts as relaxed if no force is over 0.15 eV/Å. A learned potential proposes how the ions follow a strain or a field, and directions in which it slides are pinned. That can leave one cell's modulus a fifth too high. The moduli are Voigt's averages, an upper bound. Neighbours are counted within 0.4 Å of the sum of their covalent radii but not across four-membered rings, and their means are over the atoms. The mean bond length averages each kind of bond's median. The formation energy is from the elements' crystals and molecules, whose runs had their own cutoff and k-meshes, with no correction. The electrons' responses are plain r²SCAN's. The spectrum is of independent electrons on a finer mesh, with the empty bands raised by HSE06's shift. Tauc's line is fitted where α is 100,000 to 400,000 per cm. The index is at 1550 nm, from that spectrum alone. The index leaves out the defects' absorption, below the Tauc gap or under 0.25 eV in r²SCAN. A nearly gapless cell's index can be a fifth from the others'.", "check_against_measurements": {"summary": "Against measurements on chalcogenide films and glasses, this method's mean error, and its root-mean-square error in a change, were: density 3% low and 4% (32 cases, and 1 with no value); Young's modulus 14% low and 20% (32 cases); index 7% high and 11% (18 cases); dielectric constant κ 4% high and 24% (8 cases, and 2 with no value); Tauc gap 22% low and 29% (27 cases). Over amorphous materials of all sorts, they were 1% high and 2% for 50 bond lengths, and 1% high and 13% for 53 coordination numbers. Between like materials the Tauc gap did no better than predicting no change. There were too few cases to judge dielectric constant κ. No formation energy or thermal conductivity was compared.", "properties": {"density": {"bar": "met", "least_change_taken_as_resolved": "10%"}, "Young's modulus": {"bar": "missed, with an error in a change of 20%, against a bar of 13% and 44% for predicting no change", "least_change_taken_as_resolved": "22%"}, "refractive index": {"bar": "missed, with an error in a change of 11%, against a bar of 3.5% and 22% for predicting no change", "least_change_taken_as_resolved": "13%"}, "mean bond length": {"bar": "missed, with an error in a change of 2.7% among films, against a bar of 2% and 22% for predicting no change", "least_change_taken_as_resolved": "4%"}, "mean coordination number": {"bar": "missed, with an error in a change of 13% (15% among films), against a bar of 10% and 69% for predicting no change", "least_change_taken_as_resolved": "17%"}}, "failed": {"Tauc gap, between like materials": "an error in a change of 29%, against a bar of 9% and 24% for predicting no change"}}, "atoms_in_the_cell": {"Ge": 38, "S": 8, "Sb": 30, "Se": 27}, "density_g_per_cm3": 4.975, "youngs_modulus_gpa": 29.642, "mean_coordination": 3.068, "mean_bond_length_angstrom": 2.57, "formation_energy_ev_per_atom": -0.026, "bulk_modulus_gpa": 21.94, "shear_modulus_gpa": 11.626, "failures": [], "structure_from_the_learned_potential": {"cubic_cell_side_angstrom": 14.317, "positions_angstrom": {"Ge": [[11.575, 6.045, 1.474], [13.09, 5.039, 12.424], [7.196, 9.433, 5.945], [2.055, 2.656, 6.326], [7.501, 12.783, 9.234], [1.039, 0.723, 9.177], [9.314, 12.477, 5.761], [2.324, 5.952, 9.078], [1.433, 1.775, 12.445], [13.225, 11.89, 0.668], [8.263, 11.544, 13.125], [10.971, 9.406, 7.183], [5.651, 11.361, 5.811], [0.037, 9.704, 8.527], [8.678, 9.309, 9.667], [2.883, 5.142, 12.315], [10.376, 9.035, 3.332], [4.158, 5.36, 0.112], [5.131, 7.497, 9.903], [3.144, 4.423, 3.267], [7.41, 11.024, 10.896], [0.428, 13.663, 1.688], [10.77, 10.566, 9.333], [10.785, 3.953, 12.409], [9.201, 5.778, 8.76], [0.994, 1.473, 0.576], [9.52, 10.074, 5.351], [2.893, 2.334, 1.986], [6.822, 7.966, 2.339], [2.444, 10.0, 7.917], [13.342, 2.859, 1.022], [8.046, 0.858, 0.341], [9.721, 10.656, 1.665], [4.418, 10.776, 13.698], [12.769, 8.826, 3.007], [10.392, 3.221, 1.888], [9.704, 12.581, 8.201], [6.411, 11.783, 0.373]], "S": [[8.4, 4.447, 5.678], [0.029, 0.461, 11.21], [12.354, 2.729, 3.014], [11.44, 2.347, 14.133], [10.111, 5.763, 13.849], [3.807, 9.016, 0.577], [2.972, 7.075, 11.102], [2.883, 6.129, 1.813]], "Sb": [[11.031, 0.462, 8.896], [3.145, 11.473, 10.051], [14.248, 7.752, 5.016], [5.525, 1.08, 6.103], [6.837, 5.516, 11.108], [8.277, 2.107, 6.48], [12.7, 5.395, 7.399], [1.614, 9.787, 1.623], [8.1, 4.744, 0.678], [4.04, 1.312, 11.953], [2.638, 12.684, 13.246], [14.146, 7.115, 9.23], [0.83, 3.992, 11.133], [3.687, 0.543, 9.184], [6.356, 6.769, 13.705], [13.569, 11.773, 10.141], [7.075, 13.17, 4.422], [2.554, 8.58, 4.109], [8.794, 2.264, 9.355], [7.241, 10.753, 2.616], [1.171, 10.539, 11.979], [6.096, 5.314, 5.972], [10.909, 13.03, 1.576], [2.754, 12.42, 1.838], [4.257, 0.551, 3.502], [2.129, 0.13, 5.353], [2.923, 11.11, 5.489], [4.214, 3.057, 7.845], [11.218, 1.525, 6.23], [5.122, 9.866, 11.31]], "Se": [[0.035, 0.386, 3.852], [11.239, 13.604, 4.93], [6.992, 0.554, 10.236], [10.655, 7.008, 6.872], [7.186, 8.246, 8.042], [9.21, 7.295, 10.85], [9.644, 13.599, 13.516], [13.407, 11.12, 3.055], [0.39, 12.99, 8.114], [4.531, 3.861, 11.112], [0.084, 2.509, 7.763], [5.916, 14.097, 0.428], [1.68, 4.774, 5.11], [12.619, 8.214, 0.732], [9.578, 9.726, 13.788], [3.461, 7.805, 7.731], [7.865, 2.756, 13.225], [11.268, 4.312, 9.243], [13.831, 5.151, 0.481], [9.089, 7.079, 2.885], [5.535, 12.02, 8.092], [13.11, 7.336, 11.573], [8.767, 1.385, 2.501], [5.962, 7.781, 4.704], [13.246, 9.936, 6.343], [4.658, 3.039, 0.517], [5.524, 4.297, 3.681]]}}, "structure_relaxed_by_dft": {"cubic_cell_side_angstrom": 14.322, "positions_angstrom": {"Ge": [[11.432, 5.97, 1.775], [13.191, 5.241, 12.861], [7.037, 9.386, 6.092], [1.939, 2.735, 6.243], [7.462, 12.83, 9.199], [0.914, 0.882, 9.244], [9.218, 12.355, 5.655], [1.793, 6.225, 9.086], [1.489, 1.861, 12.542], [13.031, 11.95, 0.892], [8.328, 11.672, 13.097], [10.924, 9.258, 7.183], [5.593, 11.386, 5.868], [14.268, 9.707, 8.619], [8.773, 9.338, 9.749], [2.864, 5.277, 12.192], [10.196, 9.043, 3.384], [4.143, 5.447, 14.28], [5.062, 7.303, 9.707], [3.249, 4.514, 3.155], [7.406, 11.033, 10.89], [0.496, 13.566, 1.74], [10.81, 10.593, 9.228], [10.923, 4.12, 12.554], [9.382, 5.692, 8.688], [1.015, 1.418, 0.656], [9.344, 9.95, 5.453], [2.959, 2.395, 1.954], [6.492, 7.852, 2.643], [2.282, 10.101, 7.869], [13.284, 2.69, 1.144], [8.001, 0.875, 0.17], [9.666, 10.814, 1.791], [4.46, 10.642, 13.535], [12.609, 8.762, 3.174], [10.324, 3.143, 2.084], [9.64, 12.531, 8.09], [6.385, 11.811, 0.225]], "S": [[9.047, 3.851, 5.048], [0.044, 0.557, 11.326], [12.251, 2.228, 3.074], [11.411, 2.376, 14.181], [10.104, 5.791, 14.062], [3.893, 8.955, 0.523], [2.839, 7.198, 11.046], [2.875, 6.172, 1.684]], "Sb": [[11.205, 0.228, 8.848], [3.167, 11.506, 10.017], [14.14, 7.754, 5.139], [5.639, 1.841, 6.016], [7.001, 5.753, 11.177], [9.025, 1.666, 6.221], [12.812, 5.443, 7.153], [1.554, 9.669, 1.541], [8.038, 4.651, 0.71], [4.091, 1.486, 11.872], [2.679, 12.587, 13.209], [13.559, 7.263, 9.504], [0.716, 4.06, 11.351], [3.554, 0.82, 9.119], [6.453, 6.792, 13.805], [13.521, 11.804, 10.176], [6.999, 13.046, 4.254], [2.443, 8.537, 4.118], [9.143, 2.233, 9.099], [7.081, 10.727, 2.523], [1.183, 10.488, 11.951], [6.703, 4.493, 5.664], [10.826, 13.25, 1.966], [2.791, 12.233, 1.834], [4.381, 0.725, 3.534], [2.287, 0.14, 5.424], [2.89, 11.188, 5.391], [3.981, 3.35, 7.859], [11.863, 1.074, 6.139], [5.126, 9.745, 11.099]], "Se": [[0.148, 0.087, 4.008], [11.354, 13.032, 4.79], [7.197, 0.657, 10.136], [10.639, 6.879, 6.665], [7.224, 8.27, 8.208], [9.354, 7.287, 10.866], [9.624, 13.707, 13.413], [13.644, 10.916, 3.086], [0.357, 13.119, 8.179], [4.589, 3.978, 11.073], [14.294, 2.655, 7.746], [5.853, 14.121, 0.282], [1.785, 4.906, 4.982], [12.517, 8.088, 0.93], [9.734, 9.941, 13.869], [2.941, 7.845, 7.52], [7.914, 2.827, 13.114], [11.423, 4.325, 9.158], [13.767, 5.028, 0.957], [8.899, 7.071, 3.0], [5.422, 12.58, 7.925], [13.552, 7.507, 12.342], [8.442, 1.448, 2.41], [5.809, 7.696, 5.038], [13.17, 9.963, 6.407], [4.606, 3.092, 0.338], [5.708, 4.769, 3.249]]}}, "run_times": ["melt and quench on a learned NEP in LAMMPS, and an anneal on PET-MAD-S 1.6, 6 runs (97 to 103 atoms): 1,016 to 1,079 s each on 4 vCPUs (AMD EPYC).", "r²SCAN+rVV10 relaxation in VASP, 6 runs (97 to 103 atoms): 650 to 1,822 s each on 16 vCPUs (AMD EPYC, Intel Xeon).", "r²SCAN response to a field in VASP, 3 runs (97 to 103 atoms): 3,377 to 5,743 s each on 16 vCPUs (AMD EPYC).", "r²SCAN+rVV10 elastic constants in VASP, 6 runs (97 to 103 atoms): 828 to 1,555 s each on 16 vCPUs (AMD EPYC).", "HSE06 levels in VASP, 4 runs (97 to 103 atoms): 156 to 275 s each on 16 vCPUs (AMD EPYC).", "r²SCAN optical spectrum in VASP, 4 runs (97 to 103 atoms): 533 to 804 s each on 16 vCPUs (AMD EPYC).", "r²SCAN response to a field in VASP, with no result: 9,565 s on 16 vCPUs (AMD EPYC).", "r²SCAN+rVV10 force constants in VASP (97 atoms): 721 s on 16 vCPUs (AMD EPYC)."]}